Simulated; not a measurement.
{"formula": "Y4SnTeSe2", "space_group": "P2/m", "property": "band gap", "method": {"name": "HSE06, without phonons or spin–orbit coupling, but for the values that name the coupling", "program": "dft", "known_error": "In our tests HSE06 closed several narrow gaps, of up to 0.3 eV, and an optical one of 0.75 eV. A zero can also be false where the real crystal has a lower symmetry."}, "notes": ["The calculation keeps the crystal's symmetry, so it could miss a gap that needs orbitals or charges to order, or atoms to pair."], "structure": {"cell": {"a": 7.291, "b": 4.213, "c": 7.342, "beta": 109.42}, "sites": [["Y", "2m", 0.2669, 0, 0.7659], ["Y", "2n", 0.2598, 0.5, 0.2458], ["Sn", "1a", 0, 0, 0], ["Te", "1f", 0, 0.5, 0.5], ["Se", "1e", 0.5, 0.5, 0], ["Se", "1g", 0.5, 0, 0.5]], "relaxed_in": "r²SCAN+rVV10", "starting_structure": "a calculated one from the Alexandria database"}, "values": {"band_gap_eV": 0.0, "band_gap_with_spin_orbit_eV": 0.0}, "ground_state": {"method": "r²SCAN+rVV10", "program": "dft", "energy_above_hull_meV_per_atom": 26, "band_gap_eV": 0.0, "band_gap_with_spin_orbit_eV": 0.0, "magnetic_order": "none"}, "notes_on_the_results": {"notes": ["When HSE06 is made self-consistent with spin–orbit coupling, there is still no gap."]}, "run_times": {"this_property": ["HSE06 single point with band energies (8 atoms, 80 k-points, bands at 7 k-points): 25 s on 16 vCPUs (AMD EPYC).", "r²SCAN+SOC single point with band energies (8 atoms, 120 k-points, with a search for the band edges over many further k-points): 23 s on 16 vCPUs (AMD EPYC).", "HSE06+SOC single point with band energies (8 atoms, 80 k-points, bands at 2 k-points): 1.9 min on 32 vCPUs (AMD EPYC).", "r²SCAN single point (8 atoms, 48 k-points): 9 s on 4 vCPUs (AMD EPYC).", "r²SCAN single point (8 atoms, 420 k-points): 12 s on 16 vCPUs (AMD EPYC).", "r²SCAN single point with band energies (8 atoms, 240 k-points, bands at 299 k-points): 12 s on 16 vCPUs (AMD EPYC).", "Together these used 80 vCPU-minutes."]}}